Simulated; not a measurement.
{"formula": "CoNi3P2", "space_group": "Ibam", "property": "Bader charges", "method": {"name": "r²SCAN, with Bader's analysis of the density", "program": "our DFT code", "known_error": "In our tests on over 100 crystals, our DFT code's and VASP's mean charges of an element differed by 0.01 e in the median, and by about 0.3 e at most, in perchlorates, where our DFT code's match a calculation with all the electrons."}, "notes": ["Sites are numbered by element in the order of the structure's list, and are given only where an element's atoms differ by 0.05 e or more.", "A Bader charge is not an oxidation state: in a salt it's usually smaller, and in an alloy it also counts how the atoms share the space.", "Our own script averages the atoms' charges, and gives any maximum of the density on a bond between two like atoms of a non-metal or metalloid to those atoms.", "Electrons between the atoms, as in an electride, count as an atom's unless the density has a maximum there.", "The remaining notes are on the crystal's structure and ground state.", "r²SCAN puts the magnetic metals Cr, Fe and Co too low in energy beside many of their compounds, so one that has been made can seem unstable, most of all where that element is among its competing phases."], "structure": {"cell": {"a": 4.879, "b": 11.067, "c": 4.914}, "sites": [["Co", "4a", 0, 0, 0.25], ["Ni", "4b", 0.5, 0, 0.25], ["Ni", "8j", 0.2489, 0.319, 0], ["P", "8j", 0.2394, 0.1262, 0]], "relaxed_in": "r²SCAN", "starting_structure": "a calculated one from the Alexandria database"}, "values": {"mean_charges_e": {"Co": 0.12, "Ni": 0.23, "P": -0.41}, "charges_of_unlike_sites_e": {"Ni1": 0.11, "Ni2": 0.29}, "mean_basin_volumes_Å3": {"Co": 9.2, "Ni": 10.2, "P": 13.2}}, "ground_state": {"method": "r²SCAN", "program": "our DFT code", "energy_above_hull_meV_per_atom": 58, "magnetic_order": "none"}, "run_times": {"this_property": ["Our DFT code, r²SCAN single point with Bader charges (12 atoms, 720 k-points): 20 s on 16 vCPUs (AMD EPYC)."]}}